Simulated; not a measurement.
{"formula": "NiCr2O4", "space_group": "Fd-3m", "property": "the elastic constants, and the bulk, shear and Young's moduli", "method": {"name": "small strains, starting from the crystal as relaxed in LDA", "program": "our DFT code", "run_in": "LDA", "as_run": ["Our DFT code strained the relaxed crystal, in LDA."], "in_general": "The cell is strained slightly along each independent direction, its atoms are relaxed, and the elastic constants are read from the stresses, in the ground state's own method and magnetic order. The moduli are Hill's means for a dense polycrystal at 0 K. They say how a perfect crystal gives at first, and nothing of when it yields or breaks. Our DFT code, VASP or ABINIT gives the forces and stresses, and our own scripts fit the constants to them. Outside our DFT code they also relax the atoms, and they correct VASP's stress for its cutoff.", "caveats": ["The ground state's runs didn't search the filling of the open d or f shell, so a state of lower energy, perhaps with a gap, may have been missed."]}, "notes": ["Our DFT code strained the relaxed crystal, in LDA."], "values": {"bulk_modulus_in_GPa": 218, "shear_modulus_in_GPa": 44, "Young's_modulus_in_GPa": 123}, "structure": {"origin_choice": 2, "cell": {"a": 8.073}, "sites": [["Ni", "8a", 0.125, 0.125, 0.125], ["Cr", "16d", 0.5, 0.5, 0.5], ["O", "32e", 0.2604, 0.2604, 0.2604]], "relaxed_in": "LDA", "starting_structure": "a measured one from the Crystallography Open Database"}, "notes_on_the_results": {"notes": ["Elastic constants in GPa (atoms relaxed under strains of about 2%, averaged over magnetic domains): C₁₁ = 264, C₁₂ = 195, C₄₄ = 51.4.", "A polycrystal, by Hill's mean: bulk modulus 218 GPa, shear modulus 43.9 GPa, Young's modulus 123 GPa, Poisson's ratio 0.41."]}, "run_times": {"this_calculation": ["Our DFT code, LDA relaxation in a fixed cell for the elastic constants, 5 runs (14 atoms, 12×12×12 k-mesh, spin-polarised): from 39 s (3 steps) to 9.3 min (7 steps) on 16 vCPUs, summing to 29 min."]}}